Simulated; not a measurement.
{"compound": "Sn(C7H5O2)(Me)3", "formula": "C10H14O2Sn", "g_per_mol": 284.9, "ligands_with_charges_guessed_from_their_bond_lengths": {"C7H5O2": "O=c1cccccc1[O-], bound by 2 O", "Me": "[CH3-], bound by 1 C"}, "crystal": "The start is a measured structure (at 93 K, Deák et al., 2007, doi:10.1039/b613692c; COD 7004926). As it's used here, it's in P2_1/c and is made of molecules, with 4 C10H14O2Sn in a primitive cell.", "method": "Plane-wave PAW DFT in VASP 6.6.1, at 520 eV, without spin–orbit coupling. rev-vdW-DF2 relaxed the crystal, with its cell and in its starting symmetry unless a mode at Γ proved clearly unstable, and the free molecule. r²SCAN-D4, r²SCAN+rVV10 and, in all but the dearest crystals, PBE0-D4 are single points on those structures. The compound is taken to stay this crystal and to evaporate whole: melting, other crystal forms, the loss of a ligand and decomposition weren't calculated, so a value doesn't show that it can be sublimed. Each molecule is in a cube that keeps it over 9 Å from its images, with a dipole correction. The crystal's k-mesh is 2×2×2 for its energies, in a primitive cell of 8.6×10.4×12.3 Å, and repeats over at least 10.5 Å for its relaxation. PBE0's exact exchange is cut off at 7 Å in both phases. No larger or smaller molecule was tried in the vapour. Its vibrations weren't calculated, so it has no vapour pressure, and the crystal's stability is untested.", "known_errors": ["In a check against measurements, rev-vdW-DF2 met our marks for enthalpies and temperatures, but missed our mark for changes between like compounds. They're mostly halides, carbonyls, cyclopentadienyls and β-diketonates, with no amide or alkoxide. Some vibrations, single points and gases' shapes were redone after its first scores.", "On 69 measured crystals the enthalpy's mean error was 13% in rev-vdW-DF2, 13% in r²SCAN-D4, 19% in r²SCAN+rVV10 and 11% in PBE0-D4, with biases of +8%, +3%, +17% and +3%. Part of that is the measurements', as two of one compound differ by 13% on average, in the 39 that have several. In rev-vdW-DF2 the change between 92 like pairs was off by 14 kJ/mol (81% of its mean size), with the right sign in 40 of the 53 changes of 10 kJ/mol or more.", "On 29, the kelvins at which a measured pressure is reached were off by 8%, 12%, 8% and 12%, in that order of methods, and the pressures by a mean 1.0, 1.6, 1.0 and 1.7 powers of ten. For the 16 metal-organics, hypothetical packings included, log10 of the calculated pressure over the measured one averaged +1.2, +1.9, +0.1 and +2.4, and 9 M(acac)3's entropies of sublimation were 12 to 20% too high, which r²SCAN+rVV10's high enthalpies offset.", "Hypothetical packings were off by 24% in 25 enthalpies and 15% in 6 temperatures, in rev-vdW-DF2. The worst temperature, ZrBr4's, was off by -44%.", "A second DFT program, our DFT code, repeated 44 early crystals' static energies on the same structures. It differed by a mean 1.5% in r²SCAN+rVV10, but was always lower in rev-vdW-DF2: by 4 to 7% for compounds with carbon, and by up to 18% for halides.", "In small crystals, 680 eV (six tested) or finer grids (five) moved the static energies by 0.6% at most. Another 3 Å on the least vacuum and the mesh's least repeat (eleven) moved them by up to 0.3%, or 2% in SbI3. A larger cell for the vibrations moved six crystals' entropies by up to 1.6%, and their lowest optical modes by up to 7%, but in 39 whose first cell had forces of over 0.04 eV/Å it moved the entropy by up to 6%, and in 17 of those a low mode by 10 to 58%. ", "For a random 30 early molecules of over 35 atoms, a longer search of the gas's shapes, from another seed, gained at most 0.6 kJ/mol (0.3% of the static energy). "], "spin": {"net_unpaired_electrons": "0", "about": "No other spin of the crystal's own molecule was calculated."}, "sublimation": [{"change": "Sn(C7H5O2)(Me)3, crystal → Sn(C7H5O2)(Me)3, gas", "static_energy_kJ_per_mol": {"rev-vdW-DF2": 101.6, "r²SCAN-D4": 97.4, "r²SCAN+rVV10": 107.5, "PBE0-D4": 96.4, "range": "11.1 kJ/mol, 11% of their mean size"}, "enthalpy_at_298_K_kJ_per_mol_guessed_as_2RT_less": {"rev-vdW-DF2": 96.6, "r²SCAN-D4": 92.5, "r²SCAN+rVV10": 102.5, "PBE0-D4": 91.4, "range": "11.1 kJ/mol, 12% of their mean size"}}], "parts_of_the_first_static_energy_kJ_per_mol": {"parting_the_rigid_molecules_in_rev-vdW-DF2": 105.0, "their_relaxing_in_the_gas_in_rev-vdW-DF2": -3.5, "the_D4_term_of_r²SCAN-D4": 58.5, "the_D4_term_of_PBE0-D4": 102.9}, "in_rev-vdW-DF2": {"mean_bonds_Å": {"measured": {"Sn–O": 2.228, "Sn–C": 2.145}, "relaxed_crystal": {"Sn–O": 2.258, "Sn–C": 2.171}, "gas": {"Sn–O": 2.258, "Sn–C": 2.166}}, "crystal": {"density_g_per_cm3": 1.76, "short_contacts_between_molecules_Å": {"C···H": 2.73, "O···H": 2.46, "C···C": 3.43, "Sn···C": 4.29}, "space_group": "P2_1/c", "hall_symbol": "-P 2ybc", "cell_Å_and_degrees": [10.413, 8.551, 12.266, 90.0, 100.093, 90.0], "fractional_sites": "Sn 0.3346 0.7125 0.0252; O 0.3552 0.5775 0.8766; O 0.1702 0.5274 0.9880; C 0.1034 0.1988 0.6992; C 0.2116 0.2801 0.6765; C 0.0390 0.2228 0.7886; C 0.2835 0.3995 0.7357; C 0.0652 0.3296 0.8752; C 0.2696 0.4726 0.8357; C 0.1656 0.4423 0.9004; C 0.5292 0.7944 0.0100; C 0.3524 0.6196 0.1914; C 0.1914 0.8920 0.9705; H 0.0655 0.1072 0.6402; H 0.2465 0.2438 0.6012; H 0.9549 0.1464 0.7913; H 0.3669 0.4435 0.7015; H 0.9990 0.3293 0.9355; H 0.5770 0.8513 0.0870; H 0.5864 0.6921 0.9931; H 0.5218 0.8772 0.9407; H 0.2553 0.5970 0.2116; H 0.4051 0.7048 0.2499; H 0.4076 0.5093 0.1952; H 0.1461 0.8661 0.8845; H 0.2391 0.0070 0.9733; H 0.1151 0.8940 0.0221"}, "gas": {"Sn(C7H5O2)(Me)3": {"search": "The learned potential OrbMol-v2 relaxed 16 shaken starts, with any groups turned, and no other isomer tried. DFT relaxed the shape that it has in the crystal's start, and the potential's lowest. They ended within 0.3 kJ/mol.", "ligand_atoms_at_bonding_distance": "Sn has 3 C and 2 O", "dipole_D": 2.38, "structure_Å": "Sn -0.797 -0.853 0.983; O -0.254 1.169 0.391; O 0.634 -0.915 -0.867; C 2.370 2.666 -2.917; C 1.627 3.296 -1.924; C 2.482 1.289 -3.135; C 0.828 2.745 -0.922; C 1.906 0.230 -2.449; C 0.535 1.405 -0.615; C 1.037 0.210 -1.327; C -1.964 0.124 2.542; C 0.769 -1.983 1.950; C -2.181 -1.860 -0.335; H 2.925 3.315 -3.598; H 1.672 4.389 -1.922; H 3.120 0.997 -3.975; H 0.336 3.452 -0.248; H 2.144 -0.775 -2.809; H -2.717 0.783 2.089; H -2.471 -0.636 3.156; H -1.304 0.724 3.183; H 1.587 -1.298 2.211; H 1.149 -2.750 1.265; H 0.387 -2.449 2.869; H -1.652 -2.633 -0.905; H -2.601 -1.123 -1.033; H -2.999 -2.307 0.246"}}}, "run_times": ["r²SCAN single point on a molecule, to choose its spin, in VASP (27 atoms): 63 s on 16 vCPUs (Intel Xeon).", "rev-vdW-DF2 relaxation of a crystal and its cell in VASP (108 atoms): 535 s on 16 vCPUs (AMD EPYC).", "single points on a crystal, up to r²SCAN+rVV10, in VASP (108 atoms): 344 s on 16 vCPUs (AMD EPYC).", "single points on a crystal, up to PBE0, in VASP (108 atoms): 4,859 s on 16 vCPUs (AMD EPYC).", "rev-vdW-DF2 single point on a molecule in its crystal's shape, in VASP (27 atoms): 103 s on 16 vCPUs (AMD EPYC).", "a search of a molecule's shapes, with the learned potential OrbMol-v2 (27 atoms): 34 s on 8 vCPUs (AMD EPYC).", "rev-vdW-DF2 relaxation of a molecule in VASP, 2 runs (27 atoms): 358 to 659 s each on 16 vCPUs (AMD EPYC).", "single points on a molecule, up to r²SCAN+rVV10, in VASP (27 atoms): 229 s on 16 vCPUs (AMD EPYC).", "single points on a molecule, up to PBE0, in VASP (27 atoms): 221 s on 16 vCPUs (AMD EPYC)."]}